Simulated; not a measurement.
{"formula": "CuC32O4N8H22S4", "space_group": "P1", "property": "a calculation that gave no result", "of": {"calculation": "magnetocrystalline anisotropy", "settings": {"functional": "r2SCAN", "self-consistent": false}}, "method": {"name": "magnetocrystalline anisotropy, for the crystal as relaxed in r²SCAN+rVV10", "program": "dft"}, "notes": ["The remaining notes are on the crystal's structure and ground state.", "Without a U, the gap in r²SCAN+rVV10 of a compound with moments on an open d shell can be several times too narrow.", "r²SCAN+rVV10 can choose the wrong magnetic order, or give one to a crystal that really has none."], "caution": "The crystal's structure or ground state is in some doubt; see the notes after the results.", "structure": {"cell": {"a": 6.695, "b": 10.437, "c": 11.798, "alpha": 74.71, "beta": 87.37, "gamma": 77.87}, "sites": [["Cu", "1a", 0.0033, -0.0003, 0.0001], ["C", "1a", 0.1065, 0.752, 0.2189], ["C", "1a", 0.1109, 0.691, 0.1279], ["C", "1a", 0.1426, 0.6697, 0.3344], ["C", "1a", 0.1557, 0.5483, 0.151], ["C", "1a", 0.207, 0.672, 0.6943], ["C", "1a", 0.2773, 0.1398, 0.3934], ["C", "1a", 0.296, 0.4322, 0.6957], ["C", "1a", 0.298, 0.2454, 0.4402], ["C", "1a", 0.3264, 0.4931, 0.8714], ["C", "1a", 0.3629, 0.297, 0.7518], ["C", "1a", 0.3904, 0.3591, 0.931], ["C", "1a", 0.3809, 0.7441, 0.6559], ["C", "1a", 0.401, 0.8512, 0.7014], ["C", "1a", 0.4111, 0.2592, 0.8708], ["C", "1a", 0.4153, 0.1047, 0.3097], ["C", "1a", 0.4575, 0.3107, 0.4046], ["C", "1a", 0.5201, 0.7051, 0.5733], ["C", "1a", 0.5534, 0.9234, 0.6612], ["C", "1a", 0.5721, 0.1735, 0.2762], ["C", "1a", 0.5906, 0.7596, 0.1072], ["C", "1a", 0.6099, 0.6612, 0.0455], ["C", "1a", 0.6222, 0.7275, 0.2276], ["C", "1a", 0.6769, 0.7732, 0.535], ["C", "1a", 0.6631, 0.5264, 0.1074], ["C", "1a", 0.6756, 0.5917, 0.2884], ["C", "1a", 0.6873, 0.8836, 0.5779], ["C", "1a", 0.6969, 0.4908, 0.2286], ["C", "1a", 0.7659, 0.3439, 0.293], ["C", "1a", 0.8449, 0.4497, 0.8406], ["C", "1a", 0.8377, 0.3209, 0.663], ["C", "1a", 0.8899, 0.3068, 0.8676], ["C", "1a", 0.8854, 0.2428, 0.7791], ["O", "1a", 0.4987, 0.9279, 0.9368], ["O", "1a", 0.5464, 0.9885, 0.0936], ["O", "1a", 0.8121, 0.0806, 0.5357], ["O", "1a", 0.9973, 0.9048, 0.4897], ["N", "1a", 0.1715, 0.6003, 0.4293], ["N", "1a", 0.1946, 0.4308, 0.1689], ["N", "1a", 0.2802, 0.5271, 0.7557], ["N", "1a", 0.5417, 0.9015, 0.0415], ["N", "1a", 0.5916, 0.2734, 0.3248], ["N", "1a", 0.7975, 0.3844, 0.567], ["N", "1a", 0.8069, 0.5677, 0.8177], ["N", "1a", 0.8431, 0.9615, 0.5317], ["H", "1a", 0.1059, 0.7175, 0.7544], ["H", "1a", 0.1184, 0.6743, 0.6184], ["H", "1a", 0.1552, 0.0851, 0.4216], ["H", "1a", 0.1897, 0.2784, 0.5029], ["H", "1a", 0.2505, 0.4701, 0.604], ["H", "1a", 0.3043, 0.5767, 0.9122], ["H", "1a", 0.2972, 0.8794, 0.7681], ["H", "1a", 0.3746, 0.2219, 0.7025], ["H", "1a", 0.4006, 0.026, 0.2685], ["H", "1a", 0.4188, 0.3335, 0.0246], ["H", "1a", 0.4622, 0.1535, 0.9163], ["H", "1a", 0.4848, 0.3926, 0.4379], ["H", "1a", 0.5059, 0.6209, 0.5389], ["H", "1a", 0.5734, 1.0062, 0.6959], ["H", "1a", 0.592, 0.691, 0.951], ["H", "1a", 0.6087, 0.8077, 0.2715], ["H", "1a", 0.6845, 0.1509, 0.2114], ["H", "1a", 0.687, 0.4476, 0.0611], ["H", "1a", 0.7078, 0.563, 0.382], ["H", "1a", 0.7886, 0.7438, 0.4723], ["H", "1a", 0.8428, 0.3339, 0.3752], ["H", "1a", 0.8681, 0.29, 0.2384], ["S", "1a", 0.0597, 0.9259, 0.1972], ["S", "1a", 0.0653, 0.7837, 0.984], ["S", "1a", 0.9501, 0.217, 0.0112], ["S", "1a", 0.9322, 0.0689, 0.805]], "relaxed_in": "r²SCAN+rVV10", "starting_structure": "a measured one from the Crystallography Open Database"}, "ground_state": {"method": "r²SCAN+rVV10", "program": "dft", "energy_above_hull_meV_per_atom": 365, "magnetic_order": "ferromagnetic", "kind_of_order_is_decided_in_this_method": false}, "notes_on_the_results": {"notes": ["The anisotropy is not settled, since second variation couldn't be solved, and self-consistent runs alone aren't made for an order of so low a symmetry. The finest k-mesh has 24 points, with a smearing of 0.05 eV.", "The remaining notes are on the crystal's structure and ground state.", "Its volume ends 6% smaller than in the measured structure from which it began. The calculation leaves out thermal and zero-point expansion.", "The magnetic order is undecided, since the lowest states are too close to rank with confidence.", "The gap depends on the order: in r²SCAN+rVV10 and on the same k-points, another state, with opposed spins and no net moment, has a gap that is 0.08 eV wider."]}, "run_times": {"this_calculation": ["r²SCAN single point with force-theorem magnetic anisotropy, stopped by an error (71 atoms, 24 k-points, spin-polarised): 12 min on 16 vCPUs (Intel Xeon).", "r²SCAN single point (71 atoms, 24 k-points, spin-polarised): 2.9 min on 16 vCPUs (Intel Xeon).", "pymatgen, Ewald sums of magnetic dipoles: 2 s on 4 vCPUs (Intel Xeon).", "Together these used 4.0 vCPU-hours."]}}